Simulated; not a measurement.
{"material": "NiGe on ZnO(000-1)", "family": "contacts to zinc oxide and gallium oxide", "design": {"semiconductor": "ZnO", "face": "(000-1)", "contact": "NiGe"}, "name": "NiGe on ZnO(000-1)", "semiconductor": "ZnO", "semiconductor_face": "(000-1)", "contact": "NiGe", "contact_structure": "MnP type", "contact_space_group": "Pnma", "spin": "none, so any magnetic order is left out", "terminating_element": null, "segregated_element": null, "method": "Periodic cells of alternating semiconductor and contact, each with two interfaces and its own orientation of the contact, which takes the strain. The learned potential PET-MAD chose each cell's endings and arrangement. Our DFT code then relaxed all but the semiconductor's middle in r²SCAN (PAW, 480 eV). A barrier joins r²SCAN's Fermi level to the bulk's HSE06 band edges through the electrostatic potential in that middle, with spin–orbit coupling in the valence edge. It is the named face's, and the interface energy is the mean of that face's and the opposite one's. The interface energy is against the bulk semiconductor and the strained contact, whose strain energy is the learned potential's, at the chemical potentials given, which are in the middle of any range that is left free, and against the pure element for any added atoms. That with no reservoir has each cell at the potentials that favour it least, of those that the two crystals allow. A relaxation has settled once its forces are under 0.12 eV/Å and the next step promises under 0.03 eV, or once they are under 0.35 eV/Å and two steps have gained under 0.03 eV.", "check_against_measurements": {"summary": "This method failed its comparison with measurements on such contacts. Against published electron barriers of 28 contacts on ZnO and β-Ga₂O₃, it was 0.57 eV off (root mean square), and 0.28 eV too low on average. The difference between two contacts was 0.75 eV off, which is worse than the 0.25 eV of predicting none, as it makes barriers vary with the metal far more than measured ones do. Compounds and interface energies are unchecked. That comparison came before the search was made to favour stoichiometric faces, and a rerun of most of its cases was still worse than predicting none. The calculated gaps of ZnO and β-Ga₂O₃ are only 2.50 and 4.19 eV, against a measured 3.35 (as quoted in Allen's thesis, University of Canterbury, 2008) and 4.88 (as quoted by Mock et al., Physical Review B 96, 245205, 2017), so hole barriers are probably too low. So these values are this method's, and aren't known to be a real contact's.", "properties": {}}, "notes": ["on this polar face the barrier is rough, as the potential's slope in the semiconductor's middle is followed in a straight line to the face", "every interface is clean and at 0 K; the search lets the outer 3 to 4 Å of each crystal mix, which for a reactive metal can take up most or all of the contact, as that may be only 11 Å thick", "the search is short and can miss the lowest arrangement, and the barriers have no image lowering or band bending", "the k-mesh is shifted to leave out the zone's centre, so states at a band's very edge aren't sampled; a negative barrier means that the Fermi level lies in the band, and its size is rough", "VASP supplied the band edges' small steps from the k-mesh to the true extrema, and the spin–orbit shift", "in choosing the cells, any more or less O than a stoichiometric face has was priced at whichever end of the semiconductor's range of chemical potentials favours it least", "the search could add or remove outer atoms, so the element that meets the contact needn't be the one that usually ends this face"], "caution": "Some of these results are doubtful; see the notes after them.", "electron_barrier_eV": 0.13, "hole_barrier_eV": 2.37, "hse06_band_gap_eV": 2.5, "interface_energy_J_per_m2": 1.49, "interface_energy_with_no_reservoir_J_per_m2": 1.52, "values_are": "means over the cells", "cells_without_a_result": 0, "barrier_standard_error_eV": 0.17, "barrier_standard_error_is": "from these cells' scatter", "chemical_potentials_against_the_elements_eV": {"Zn": -1.64, "O": -1.64, "Ni": -0.26, "Ge": -0.26}, "cells": [{"contact_face": "(001)", "contact_strains_percent": [5.7, -6.1], "area_angstrom2": 36.3, "formula": "Ge24Ni24O36Zn36", "electron_barrier_eV": -0.28, "hole_barrier_eV": 2.78, "interface_energy_J_per_m2": 1.45, "rough_electron_barrier_at_the_opposite_face_eV": 0.28, "k_mesh": [6, 6, 1], "largest_force_eV_per_angstrom": 0.076, "relaxation_settled": true, "thickest_mixed_layer_angstrom": 0.0, "contact_atoms": 48, "contact_atoms_over_3.6_angstrom_from_the_semiconductors": 36, "structure_from_the_learned_potential": {"lattice_angstrom": [[6.478, 0.0, 0.0], [3.239, 5.61, 0.0], [-0.278, -2.072, 41.39]], "species": ["Ge", "Ge", "Ge", "Ge", "Ni", "Ni", "Ni", "Ni", "Ge", "Ge", "Zn", "Zn", "O", "O", "O", "O", "Zn", "Zn", "Zn", "Zn", "O", "O", "O", "O", "Zn", "Zn", "Zn", "Zn", "Zn", "Zn", "O", "O", "O", "O", "Zn", "Zn", "Zn", "Zn", "O", "O", "O", "O", "Zn", "Zn", "Zn", "Zn", "O", "O", "O", "O", "Zn", "Zn", "Zn", "Zn", "O", "O", "O", "O", "Zn", "Zn", "Zn", "Zn", "O", "O", "O", "O", "Zn", "Zn", "Zn", "Zn", "O", "O", "O", "O", "Zn", "Zn", "Zn", "Zn", "O", "O", "O", "O", "Ge", "Ge", "Ni", "Ni", "Ni", "Ni", "Ge", "Ge", "Ge", "Ge", "Ni", "Ni", "Ni", "Ni", "Ge", "Ge", "Ge", "Ge", "Ni", "Ni", "Ni", "Ni", "Ge", "Ge", "Ge", "Ge", "Ni", "Ni", "Ni", "Ni", "Ge", "Ge", "Ge", "Ge", "Ni", "Ni", "Ni", "Ni"], "cartesian_positions_angstrom": [[4.909, 4.73, -15.426], [6.524, 1.929, -15.423], [3.819, 2.236, -14.619], [8.661, 5.03, -14.325], [8.119, 2.622, -13.789], [6.304, 5.763, -13.793], [4.096, 3.994, -13.184], [5.48, 1.594, -13.186], [1.073, 0.65, -12.756], [6.397, 3.722, -12.752], [4.8, 2.783, -10.873], [9.663, 5.587, -10.676], [1.639, 0.958, -10.098], [6.473, 3.75, -10.115], [3.218, 3.717, -10.112], [4.821, 0.945, -10.113], [6.482, 5.638, -10.821], [8.11, 2.814, -10.826], [3.235, 3.731, -8.1], [4.844, 0.945, -8.1], [6.475, 5.608, -7.51], [8.09, 2.812, -7.509], [-0.004, 0.004, -7.537], [4.857, 2.811, -7.514], [6.474, 3.743, -8.123], [1.627, 0.945, -8.097], [-0.002, 0.002, -5.533], [1.616, 2.808, -5.515], [3.238, 0.001, -5.516], [4.858, 2.807, -5.519], [4.86, 0.937, -4.918], [6.476, 3.742, -4.912], [1.615, 0.936, -4.917], [3.237, 3.745, -4.918], [4.858, 0.935, -2.929], [6.478, 3.74, -2.929], [1.619, 0.935, -2.929], [3.239, 3.74, -2.929], [0.0, 0.0, -2.296], [1.619, 2.805, -2.296], [3.239, 0.0, -2.296], [4.858, 2.805, -2.296], [0.0, 0.0, -0.316], [1.619, 2.805, -0.316], [3.239, 0.0, -0.316], [4.858, 2.805, -0.316], [4.858, 0.935, 0.316], [6.478, 3.74, 0.316], [1.619, 0.935, 0.316], [3.239, 3.74, 0.316], [4.858, 0.935, 2.296], [6.478, 3.74, 2.296], [1.619, 0.935, 2.296], [3.239, 3.74, 2.296], [0.0, 0.0, 2.929], [1.619, 2.805, 2.929], [3.239, 0.0, 2.929], [4.858, 2.805, 2.929], [-0.004, -0.006, 4.888], [1.621, 2.802, 4.9], [3.24, -0.003, 4.9], [4.854, 2.799, 4.888], [4.863, 0.935, 5.554], [6.471, 3.733, 5.538], [1.612, 0.928, 5.538], [3.243, 3.74, 5.554], [1.581, 0.906, 7.494], [6.439, 3.711, 7.494], [3.268, 3.75, 7.512], [4.887, 0.945, 7.512], [1.618, 2.798, 8.082], [6.476, 5.603, 8.082], [4.85, 2.794, 8.242], [9.708, 5.598, 8.242], [1.706, 2.843, 9.996], [3.326, 0.038, 9.996], [4.813, 2.766, 10.244], [9.671, 5.571, 10.244], [1.659, 0.947, 10.667], [6.517, 3.752, 10.667], [4.834, 0.909, 10.886], [3.215, 3.714, 10.886], [2.057, 1.178, 12.502], [6.915, 3.982, 12.503], [2.737, 3.441, 12.9], [4.356, 0.636, 12.9], [6.856, 2.077, 13.798], [5.236, 4.882, 13.798], [4.57, 2.629, 14.227], [9.428, 5.434, 14.228], [1.942, 2.981, 15.233], [3.562, 0.176, 15.233], [1.224, 0.696, 15.878], [6.082, 3.501, 15.878], [8.55, 4.926, 16.563], [3.692, 2.121, 16.563], [5.978, 1.57, 17.234], [4.358, 4.374, 17.233], [2.17, 1.243, 18.122], [7.029, 4.047, 18.122], [2.847, 3.502, 18.789], [4.466, 0.697, 18.786], [6.904, 2.105, 19.497], [5.281, 4.908, 19.494], [9.462, 5.452, 20.148], [4.605, 2.646, 20.148], [1.937, 2.976, 21.053], [3.555, 0.17, 21.044], [1.263, 0.708, 21.706], [6.113, 3.525, 21.706], [8.542, 4.931, 22.413], [3.694, 2.109, 22.412], [6.0, 1.58, 23.068], [4.343, 4.364, 23.065], [2.169, 1.254, 23.963], [7.039, 4.037, 23.965], [2.838, 3.496, 24.657], [4.483, 0.705, 24.61], [6.946, 2.125, 25.382], [5.248, 4.889, 25.285]]}, "structure_relaxed_in_r2scan": {"lattice_angstrom": [[6.478, 0.0, 0.0], [3.239, 5.61, 0.0], [-0.294, -2.082, 41.458]], "species": ["Ge", "Ge", "Ge", "Ge", "Ni", "Ni", "Ni", "Ni", "Ge", "Ge", "Zn", "Zn", "O", "O", "O", "O", "Zn", "Zn", "Zn", "Zn", "O", "O", "O", "O", "Zn", "Zn", "Zn", "Zn", "Zn", "Zn", "O", "O", "O", "O", "Zn", "Zn", "Zn", "Zn", "O", "O", "O", "O", "Zn", "Zn", "Zn", "Zn", "O", "O", "O", "O", "Zn", "Zn", "Zn", "Zn", "O", "O", "O", "O", "Zn", "Zn", "Zn", "Zn", "O", "O", "O", "O", "Zn", "Zn", "Zn", "Zn", "O", "O", "O", "O", "Zn", "Zn", "Zn", "Zn", "O", "O", "O", "O", "Ge", "Ge", "Ni", "Ni", "Ni", "Ni", "Ge", "Ge", "Ge", "Ge", "Ni", "Ni", "Ni", "Ni", "Ge", "Ge", "Ge", "Ge", "Ni", "Ni", "Ni", "Ni", "Ge", "Ge", "Ge", "Ge", "Ni", "Ni", "Ni", "Ni", "Ge", "Ge", "Ge", "Ge", "Ni", "Ni", "Ni", "Ni"], "cartesian_positions_angstrom": [[4.915, 4.742, -15.417], [6.539, 1.929, -15.418], [3.845, 2.251, -14.671], [8.679, 5.04, -14.318], [8.155, 2.64, -13.831], [6.34, 5.786, -13.836], [4.084, 3.974, -13.199], [5.462, 1.596, -13.205], [1.087, 0.655, -12.807], [6.426, 3.741, -12.781], [4.793, 2.778, -10.913], [9.679, 5.594, -10.712], [1.651, 0.962, -10.092], [6.448, 3.731, -10.093], [3.209, 3.718, -10.115], [4.821, 0.935, -10.117], [6.481, 5.614, -10.838], [8.092, 2.819, -10.843], [3.226, 3.725, -8.136], [4.835, 0.94, -8.137], [6.469, 5.605, -7.492], [8.083, 2.809, -7.491], [-0.01, -0.0, -7.526], [4.844, 2.802, -7.495], [6.461, 3.736, -8.137], [1.623, 0.943, -8.124], [-0.003, 0.002, -5.548], [1.616, 2.808, -5.524], [3.237, 0.0, -5.526], [4.855, 2.806, -5.527], [4.859, 0.934, -4.901], [6.473, 3.74, -4.896], [1.613, 0.934, -4.902], [3.236, 3.745, -4.901], [4.858, 0.935, -2.929], [6.478, 3.74, -2.929], [1.619, 0.935, -2.929], [3.239, 3.74, -2.929], [0.0, 0.0, -2.296], [1.619, 2.805, -2.296], [3.239, 0.0, -2.296], [4.858, 2.805, -2.296], [0.0, 0.0, -0.316], [1.619, 2.805, -0.316], [3.239, 0.0, -0.316], [4.858, 2.805, -0.316], [4.858, 0.935, 0.316], [6.478, 3.74, 0.316], [1.619, 0.935, 0.316], [3.239, 3.74, 0.316], [4.858, 0.935, 2.296], [6.478, 3.74, 2.296], [1.619, 0.935, 2.296], [3.239, 3.74, 2.296], [0.0, 0.0, 2.929], [1.619, 2.805, 2.929], [3.239, 0.0, 2.929], [4.858, 2.805, 2.929], [-0.005, -0.006, 4.895], [1.623, 2.804, 4.909], [3.242, -0.001, 4.909], [4.854, 2.799, 4.895], [4.864, 0.935, 5.55], [6.47, 3.732, 5.528], [1.612, 0.927, 5.528], [3.244, 3.74, 5.55], [1.577, 0.904, 7.495], [6.436, 3.709, 7.495], [3.267, 3.75, 7.521], [4.886, 0.945, 7.521], [1.616, 2.797, 8.066], [6.475, 5.602, 8.065], [4.848, 2.792, 8.238], [9.706, 5.597, 8.238], [1.686, 2.833, 9.988], [3.305, 0.028, 9.987], [4.809, 2.767, 10.261], [9.668, 5.572, 10.261], [1.657, 0.947, 10.657], [6.515, 3.752, 10.657], [4.817, 0.901, 10.856], [3.197, 3.706, 10.857], [2.015, 1.152, 12.507], [6.872, 3.958, 12.507], [2.712, 3.426, 12.867], [4.33, 0.62, 12.864], [6.854, 2.077, 13.782], [5.234, 4.881, 13.784], [4.579, 2.631, 14.19], [9.436, 5.439, 14.19], [1.947, 2.983, 15.211], [3.564, 0.177, 15.211], [1.222, 0.7, 15.86], [6.085, 3.497, 15.86], [8.564, 4.938, 16.567], [3.71, 2.126, 16.567], [5.999, 1.583, 17.238], [4.378, 4.386, 17.228], [2.169, 1.239, 18.115], [7.025, 4.047, 18.115], [2.852, 3.505, 18.772], [4.469, 0.699, 18.776], [6.915, 2.111, 19.509], [5.29, 4.913, 19.51], [9.464, 5.454, 20.16], [4.607, 2.647, 20.16], [1.957, 2.987, 21.068], [3.574, 0.181, 21.053], [1.267, 0.712, 21.713], [6.119, 3.528, 21.713], [8.556, 4.942, 22.436], [3.711, 2.115, 22.436], [6.013, 1.589, 23.094], [4.359, 4.374, 23.096], [2.175, 1.261, 23.992], [7.048, 4.039, 23.993], [2.85, 3.502, 24.678], [4.494, 0.712, 24.641], [6.958, 2.134, 25.433], [5.253, 4.891, 25.31]]}}, {"contact_face": "(011)", "contact_strains_percent": [5.7, -4.1], "area_angstrom2": 36.3, "formula": "Ge20Ni20O36Zn36", "electron_barrier_eV": 0.26, "hole_barrier_eV": 2.24, "interface_energy_J_per_m2": 1.4, "rough_electron_barrier_at_the_opposite_face_eV": 0.0, "k_mesh": [6, 4, 1], "largest_force_eV_per_angstrom": 0.099, "relaxation_settled": true, "thickest_mixed_layer_angstrom": 0.0, "contact_atoms": 40, "contact_atoms_over_3.6_angstrom_from_the_semiconductors": 28, "structure_from_the_learned_potential": {"lattice_angstrom": [[4.858, 2.805, 0.0], [-3.239, 5.61, 0.0], [0.416, 0.001, 38.676]], "species": ["Ge", "Ge", "Ge", "Ge", "Ni", "Ni", "Ni", "Ni", "Ge", "Ge", "Zn", "Zn", "Zn", "Zn", "O", "O", "O", "O", "Zn", "Zn", "Zn", "Zn", "O", "O", "O", "O", "Zn", "Zn", "Zn", "Zn", "O", "O", "O", "O", "Zn", "Zn", "Zn", "Zn", "O", "O", "O", "O", "Zn", "Zn", "Zn", "Zn", "O", "O", "O", "O", "Zn", "Zn", "Zn", "Zn", "O", "O", "O", "O", "Zn", "Zn", "Zn", "Zn", "O", "O", "O", "O", "Zn", "Zn", "Zn", "Zn", "O", "O", "O", "O", "Zn", "Zn", "Zn", "Zn", "O", "O", "O", "O", "Ge", "Ge", "Ni", "Ni", "Ni", "Ni", "Ge", "Ge", "Ge", "Ge", "Ni", "Ni", "Ni", "Ni", "Ge", "Ge", "Ge", "Ge", "Ni", "Ni", "Ni", "Ni", "Ge", "Ge", "Ge", "Ge", "Ni", "Ni", "Ni", "Ni"], "cartesian_positions_angstrom": [[1.478, 6.551, -15.628], [2.546, 3.449, -15.66], [-0.067, 3.673, -14.579], [-2.248, 6.134, -14.544], [3.86, 4.445, -13.95], [-0.035, 5.911, -13.81], [-2.204, 3.864, -13.633], [1.858, 2.51, -13.632], [0.788, 7.918, -12.851], [1.735, 4.684, -12.796], [1.641, 2.844, -10.863], [3.211, 5.608, -10.792], [0.022, 0.006, -10.624], [0.024, 5.615, -10.835], [1.661, 0.974, -10.185], [-0.04, 3.73, -10.176], [3.242, 3.765, -10.053], [1.616, 6.527, -10.041], [-0.009, 3.74, -8.169], [3.232, 3.755, -8.085], [1.638, 0.953, -8.153], [1.621, 6.534, -8.073], [-0.014, 5.6, -7.524], [0.018, 0.016, -7.528], [1.605, 2.811, -7.526], [-1.604, 2.817, -7.488], [-1.614, 2.809, -5.508], [-0.006, 5.608, -5.531], [0.005, 0.006, -5.533], [1.614, 2.806, -5.533], [1.614, 6.549, -4.917], [1.62, 0.94, -4.913], [3.238, 3.737, -4.916], [0.005, 3.746, -4.907], [1.619, 6.545, -2.929], [1.619, 0.935, -2.929], [3.239, 3.74, -2.929], [0.0, 3.74, -2.929], [-1.619, 2.805, -2.296], [0.0, 5.61, -2.296], [0.0, 0.0, -2.296], [1.619, 2.805, -2.296], [-1.619, 2.805, -0.316], [0.0, 5.61, -0.316], [0.0, 0.0, -0.316], [1.619, 2.805, -0.316], [1.619, 6.545, 0.316], [1.619, 0.935, 0.316], [3.239, 3.74, 0.316], [0.0, 3.74, 0.316], [1.619, 6.545, 2.296], [1.619, 0.935, 2.296], [3.239, 3.74, 2.296], [0.0, 3.74, 2.296], [-1.619, 2.805, 2.929], [0.0, 5.61, 2.929], [0.0, 0.0, 2.929], [1.619, 2.805, 2.929], [-1.616, 2.804, 4.9], [0.002, 5.602, 4.905], [-0.003, -0.004, 4.904], [1.62, 2.803, 4.902], [1.622, 6.54, 5.535], [1.62, 0.933, 5.53], [3.237, 3.741, 5.537], [0.002, 3.734, 5.548], [-1.626, 6.536, 7.499], [-0.003, 3.718, 7.524], [3.244, 3.758, 7.508], [1.64, 6.535, 7.505], [1.615, 8.41, 8.117], [-0.001, 5.603, 8.127], [1.633, 2.794, 8.156], [-1.614, 2.807, 8.185], [1.498, 8.346, 10.087], [0.075, 5.658, 10.072], [1.761, 2.826, 10.106], [3.17, 5.59, 10.192], [1.606, 6.553, 10.761], [3.28, 3.77, 10.795], [-1.662, 6.494, 10.699], [0.078, 3.752, 10.718], [-1.878, 6.345, 12.545], [0.225, 3.817, 12.57], [-0.587, 1.809, 13.368], [0.228, 6.032, 13.416], [-1.808, 4.18, 13.67], [2.041, 2.66, 13.697], [2.149, 4.931, 14.302], [1.035, 8.028, 14.304], [0.521, 2.012, 15.415], [-0.513, 5.151, 15.43], [-1.399, 3.133, 16.178], [2.724, 1.77, 16.168], [-2.675, 5.42, 16.437], [1.386, 4.018, 16.427], [1.329, 6.221, 17.292], [3.54, 3.756, 17.295], [-0.255, 3.416, 18.237], [-1.327, 6.54, 18.236], [-2.191, 4.534, 19.019], [1.911, 3.16, 19.029], [-0.224, 1.229, 19.399], [0.546, 5.418, 19.399], [0.533, 7.639, 20.21], [2.715, 5.166, 20.19], [-1.095, 4.828, 21.126], [1.11, 2.347, 21.128], [0.264, 0.351, 21.97], [1.068, 4.559, 21.944], [-1.012, 2.665, 22.259], [-0.294, 6.809, 22.302]]}, "structure_relaxed_in_r2scan": {"lattice_angstrom": [[4.858, 2.805, 0.0], [-3.239, 5.61, 0.0], [0.394, 0.014, 38.679]], "species": ["Ge", "Ge", "Ge", "Ge", "Ni", "Ni", "Ni", "Ni", "Ge", "Ge", "Zn", "Zn", "Zn", "Zn", "O", "O", "O", "O", "Zn", "Zn", "Zn", "Zn", "O", "O", "O", "O", "Zn", "Zn", "Zn", "Zn", "O", "O", "O", "O", "Zn", "Zn", "Zn", "Zn", "O", "O", "O", "O", "Zn", "Zn", "Zn", "Zn", "O", "O", "O", "O", "Zn", "Zn", "Zn", "Zn", "O", "O", "O", "O", "Zn", "Zn", "Zn", "Zn", "O", "O", "O", "O", "Zn", "Zn", "Zn", "Zn", "O", "O", "O", "O", "Zn", "Zn", "Zn", "Zn", "O", "O", "O", "O", "Ge", "Ge", "Ni", "Ni", "Ni", "Ni", "Ge", "Ge", "Ge", "Ge", "Ni", "Ni", "Ni", "Ni", "Ge", "Ge", "Ge", "Ge", "Ni", "Ni", "Ni", "Ni", "Ge", "Ge", "Ge", "Ge", "Ni", "Ni", "Ni", "Ni"], "cartesian_positions_angstrom": [[1.495, 6.537, -15.631], [2.578, 3.448, -15.662], [-0.047, 3.68, -14.556], [-2.23, 6.132, -14.511], [3.882, 4.452, -13.966], [-0.017, 5.916, -13.821], [-2.196, 3.863, -13.639], [1.884, 2.513, -13.648], [0.794, 7.922, -12.858], [1.776, 4.686, -12.818], [1.638, 2.836, -10.9], [3.206, 5.608, -10.795], [0.006, 0.006, -10.626], [0.013, 5.613, -10.831], [1.647, 0.97, -10.187], [-0.041, 3.727, -10.189], [3.228, 3.767, -10.053], [1.605, 6.52, -10.048], [-0.014, 3.737, -8.188], [3.222, 3.754, -8.094], [1.629, 0.953, -8.17], [1.614, 6.532, -8.084], [-0.023, 5.597, -7.523], [0.01, 0.012, -7.527], [1.595, 2.808, -7.523], [-1.61, 2.817, -7.489], [-1.616, 2.81, -5.513], [-0.009, 5.607, -5.538], [0.003, 0.005, -5.539], [1.611, 2.806, -5.538], [1.612, 6.548, -4.915], [1.618, 0.939, -4.91], [3.236, 3.737, -4.914], [0.003, 3.745, -4.903], [1.619, 6.545, -2.929], [1.619, 0.935, -2.929], [3.239, 3.74, -2.929], [0.0, 3.74, -2.929], [-1.619, 2.805, -2.296], [0.0, 5.61, -2.296], [0.0, 0.0, -2.296], [1.619, 2.805, -2.296], [-1.619, 2.805, -0.316], [0.0, 5.61, -0.316], [0.0, 0.0, -0.316], [1.619, 2.805, -0.316], [1.619, 6.545, 0.316], [1.619, 0.935, 0.316], [3.239, 3.74, 0.316], [0.0, 3.74, 0.316], [1.619, 6.545, 2.296], [1.619, 0.935, 2.296], [3.239, 3.74, 2.296], [0.0, 3.74, 2.296], [-1.619, 2.805, 2.929], [0.0, 5.61, 2.929], [0.0, 0.0, 2.929], [1.619, 2.805, 2.929], [-1.614, 2.803, 4.902], [0.006, 5.602, 4.906], [-0.003, -0.006, 4.908], [1.624, 2.804, 4.902], [1.624, 6.536, 5.533], [1.623, 0.932, 5.519], [3.238, 3.74, 5.536], [0.006, 3.733, 5.542], [-1.622, 6.535, 7.488], [0.002, 3.715, 7.517], [3.241, 3.756, 7.512], [1.641, 6.526, 7.51], [1.62, 8.407, 8.092], [-0.006, 5.596, 8.123], [1.63, 2.785, 8.159], [-1.604, 2.806, 8.177], [1.502, 8.338, 10.062], [0.063, 5.652, 10.071], [1.756, 2.809, 10.114], [3.184, 5.586, 10.196], [1.611, 6.544, 10.711], [3.286, 3.76, 10.754], [-1.676, 6.479, 10.726], [0.095, 3.758, 10.753], [-1.86, 6.329, 12.563], [0.242, 3.808, 12.594], [-0.561, 1.802, 13.376], [0.228, 6.012, 13.436], [-1.792, 4.182, 13.674], [2.035, 2.649, 13.687], [2.162, 4.921, 14.283], [1.041, 8.022, 14.281], [0.519, 2.023, 15.447], [-0.516, 5.16, 15.468], [-1.408, 3.148, 16.213], [2.717, 1.789, 16.197], [-2.679, 5.431, 16.444], [1.379, 4.03, 16.443], [1.319, 6.236, 17.308], [3.538, 3.773, 17.307], [-0.266, 3.434, 18.272], [-1.332, 6.559, 18.268], [-2.2, 4.553, 19.047], [1.905, 3.175, 19.057], [-0.223, 1.256, 19.407], [0.523, 5.431, 19.407], [0.534, 7.658, 20.2], [2.702, 5.181, 20.178], [-1.091, 4.833, 21.164], [1.112, 2.346, 21.166], [0.254, 0.341, 21.966], [1.083, 4.567, 21.937], [-1.014, 2.671, 22.242], [-0.29, 6.819, 22.288]]}}, {"contact_face": "(110)", "contact_strains_percent": [2.3, -3.3], "area_angstrom2": 36.3, "formula": "Ge16Ni16O36Zn36", "electron_barrier_eV": 0.03, "hole_barrier_eV": 2.47, "interface_energy_J_per_m2": 1.58, "rough_electron_barrier_at_the_opposite_face_eV": 0.2, "k_mesh": [6, 4, 1], "largest_force_eV_per_angstrom": 0.101, "relaxation_settled": true, "thickest_mixed_layer_angstrom": 0.0, "contact_atoms": 32, "contact_atoms_over_3.6_angstrom_from_the_semiconductors": 20, "structure_from_the_learned_potential": {"lattice_angstrom": [[4.858, 2.805, 0.0], [-3.239, 5.61, 0.0], [-0.134, -1.779, 35.57]], "species": ["Ni", "Ni", "Ge", "Ge", "Ni", "Ni", "Ge", "Ge", "Ni", "Zn", "Zn", "O", "O", "O", "O", "Zn", "Zn", "Zn", "Zn", "O", "O", "O", "O", "Zn", "Zn", "Zn", "Zn", "Zn", "Zn", "O", "O", "O", "O", "Zn", "Zn", "Zn", "Zn", "O", "O", "O", "O", "Zn", "Zn", "Zn", "Zn", "O", "O", "O", "O", "Zn", "Zn", "Zn", "Zn", "O", "O", "O", "O", "Zn", "Zn", "Zn", "Zn", "O", "O", "O", "O", "Zn", "Zn", "Zn", "Zn", "O", "O", "O", "O", "Zn", "Zn", "Zn", "Zn", "O", "O", "O", "O", "Ni", "Ge", "Ge", "Ni", "Ni", "Ge", "Ge", "Ni", "Ni", "Ge", "Ge", "Ni", "Ni", "Ge", "Ge", "Ni", "Ni", "Ge", "Ge", "Ni", "Ni", "Ge", "Ge"], "cartesian_positions_angstrom": [[1.886, 5.016, -14.974], [-2.204, 6.404, -15.001], [3.515, 3.217, -14.503], [-2.35, 4.246, -13.905], [0.157, 6.633, -13.514], [-0.764, 2.539, -13.558], [0.728, 4.369, -12.974], [1.248, 1.586, -12.757], [2.822, 3.44, -12.347], [-1.589, 2.85, -11.024], [0.014, 5.686, -10.865], [1.657, 0.886, -9.983], [3.258, 3.758, -10.176], [1.67, 6.566, -10.202], [-0.088, 3.803, -10.08], [-3.169, 5.622, -10.833], [1.529, 2.797, -10.363], [1.634, 6.544, -8.204], [-0.048, 3.782, -8.095], [-3.253, 5.592, -7.514], [1.616, 2.829, -7.564], [0.048, 5.629, -7.48], [3.224, 5.614, -7.514], [3.268, 3.764, -8.122], [1.636, 0.903, -8.012], [-1.623, 2.808, -5.522], [0.016, 5.616, -5.497], [-0.006, -0.005, -5.517], [1.618, 2.816, -5.546], [1.629, 6.552, -4.901], [1.618, 0.945, -4.928], [3.234, 3.741, -4.921], [0.002, 3.74, -4.918], [1.619, 6.545, -2.929], [1.619, 0.935, -2.929], [3.239, 3.74, -2.929], [0.0, 3.74, -2.929], [-1.619, 2.805, -2.296], [0.0, 5.61, -2.296], [0.0, 0.0, -2.296], [1.619, 2.805, -2.296], [-1.619, 2.805, -0.316], [0.0, 5.61, -0.316], [0.0, 0.0, -0.316], [1.619, 2.805, -0.316], [1.619, 6.545, 0.316], [1.619, 0.935, 0.316], [3.239, 3.74, 0.316], [0.0, 3.74, 0.316], [1.619, 6.545, 2.296], [1.619, 0.935, 2.296], [3.239, 3.74, 2.296], [0.0, 3.74, 2.296], [-1.619, 2.805, 2.929], [0.0, 5.61, 2.929], [0.0, 0.0, 2.929], [1.619, 2.805, 2.929], [-1.627, 2.798, 4.892], [-0.0, 5.608, 4.9], [-0.004, -0.001, 4.897], [1.625, 2.796, 4.892], [1.621, 6.545, 5.55], [1.616, 0.932, 5.548], [3.235, 3.739, 5.558], [-0.0, 3.729, 5.527], [0.01, 3.704, 7.475], [1.63, 6.551, 7.512], [3.222, 3.742, 7.518], [1.611, 0.93, 7.509], [0.005, 5.585, 8.092], [3.246, 5.613, 8.188], [1.62, 2.794, 8.185], [4.842, 2.81, 8.176], [-0.018, 5.462, 10.023], [-1.537, 2.876, 10.15], [-0.022, 0.038, 10.137], [1.572, 2.754, 10.155], [1.588, 6.532, 10.675], [-1.588, 6.476, 10.671], [0.047, 3.713, 10.89], [3.202, 3.79, 10.817], [-1.154, 6.047, 12.496], [1.155, 6.399, 12.532], [2.913, 3.849, 12.719], [0.645, 4.151, 13.09], [4.638, 2.73, 13.698], [1.148, 1.95, 13.911], [-1.48, 4.393, 14.11], [-0.969, 2.21, 14.77], [-0.137, 6.433, 14.79], [1.49, 4.645, 15.301], [3.692, 2.854, 15.811], [1.358, 2.455, 16.287], [2.165, 6.741, 16.121], [-1.206, 5.752, 16.753], [-0.759, 2.925, 17.133], [0.796, 4.783, 17.638], [-0.016, 0.64, 17.775], [2.463, 3.089, 18.288], [1.464, 6.807, 18.533], [-0.935, 6.453, 19.051], [3.095, 5.113, 19.226], [-0.23, 4.185, 19.723], [0.265, 1.359, 20.071]]}, "structure_relaxed_in_r2scan": {"lattice_angstrom": [[4.858, 2.805, 0.0], [-3.239, 5.61, 0.0], [-0.151, -1.747, 35.521]], "species": ["Ni", "Ni", "Ge", "Ge", "Ni", "Ni", "Ge", "Ge", "Ni", "Zn", "Zn", "O", "O", "O", "O", "Zn", "Zn", "Zn", "Zn", "O", "O", "O", "O", "Zn", "Zn", "Zn", "Zn", "Zn", "Zn", "O", "O", "O", "O", "Zn", "Zn", "Zn", "Zn", "O", "O", "O", "O", "Zn", "Zn", "Zn", "Zn", "O", "O", "O", "O", "Zn", "Zn", "Zn", "Zn", "O", "O", "O", "O", "Zn", "Zn", "Zn", "Zn", "O", "O", "O", "O", "Zn", "Zn", "Zn", "Zn", "O", "O", "O", "O", "Zn", "Zn", "Zn", "Zn", "O", "O", "O", "O", "Ni", "Ge", "Ge", "Ni", "Ni", "Ge", "Ge", "Ni", "Ni", "Ge", "Ge", "Ni", "Ni", "Ge", "Ge", "Ni", "Ni", "Ge", "Ge", "Ni", "Ni", "Ge", "Ge"], "cartesian_positions_angstrom": [[1.835, 5.081, -14.967], [-2.222, 6.474, -15.049], [3.513, 3.284, -14.507], [-2.423, 4.343, -13.822], [0.128, 6.712, -13.553], [-0.847, 2.626, -13.594], [0.652, 4.42, -12.986], [1.169, 1.613, -12.797], [2.753, 3.506, -12.391], [-1.576, 2.827, -11.048], [0.042, 5.639, -10.846], [1.683, 0.84, -9.995], [3.277, 3.726, -10.178], [1.688, 6.555, -10.21], [-0.067, 3.751, -10.066], [-3.16, 5.605, -10.935], [1.549, 2.744, -10.44], [1.644, 6.539, -8.237], [-0.035, 3.756, -8.109], [-3.25, 5.581, -7.504], [1.628, 2.808, -7.544], [0.059, 5.612, -7.477], [3.226, 5.595, -7.503], [3.272, 3.749, -8.174], [1.642, 0.885, -8.047], [-1.622, 2.799, -5.536], [0.021, 5.61, -5.514], [-0.004, -0.01, -5.534], [1.625, 2.807, -5.558], [1.633, 6.546, -4.888], [1.622, 0.936, -4.912], [3.238, 3.734, -4.902], [0.005, 3.731, -4.905], [1.619, 6.545, -2.929], [1.619, 0.935, -2.929], [3.239, 3.74, -2.929], [0.0, 3.74, -2.929], [-1.619, 2.805, -2.296], [0.0, 5.61, -2.296], [0.0, 0.0, -2.296], [1.619, 2.805, -2.296], [-1.619, 2.805, -0.316], [0.0, 5.61, -0.316], [0.0, 0.0, -0.316], [1.619, 2.805, -0.316], [1.619, 6.545, 0.316], [1.619, 0.935, 0.316], [3.239, 3.74, 0.316], [0.0, 3.74, 0.316], [1.619, 6.545, 2.296], [1.619, 0.935, 2.296], [3.239, 3.74, 2.296], [0.0, 3.74, 2.296], [-1.619, 2.805, 2.929], [0.0, 5.61, 2.929], [0.0, 0.0, 2.929], [1.619, 2.805, 2.929], [-1.621, 2.801, 4.907], [0.006, 5.607, 4.918], [0.002, 0.001, 4.908], [1.631, 2.796, 4.906], [1.628, 6.549, 5.539], [1.62, 0.93, 5.538], [3.242, 3.739, 5.544], [0.007, 3.728, 5.516], [0.022, 3.699, 7.49], [1.638, 6.563, 7.524], [3.238, 3.741, 7.526], [1.615, 0.923, 7.524], [0.016, 5.584, 8.058], [3.249, 5.611, 8.158], [1.638, 2.789, 8.155], [4.85, 2.814, 8.187], [0.008, 5.472, 10.008], [-1.55, 2.868, 10.143], [-0.006, 0.051, 10.185], [1.602, 2.753, 10.15], [1.595, 6.539, 10.651], [-1.551, 6.481, 10.654], [0.054, 3.701, 10.778], [3.207, 3.794, 10.822], [-1.15, 6.052, 12.508], [1.168, 6.361, 12.527], [2.909, 3.836, 12.737], [0.646, 4.123, 13.108], [4.636, 2.7, 13.693], [1.135, 1.931, 13.903], [-1.478, 4.385, 14.088], [-0.982, 2.19, 14.756], [-0.101, 6.416, 14.78], [1.469, 4.622, 15.304], [3.673, 2.838, 15.786], [1.347, 2.442, 16.293], [2.151, 6.717, 16.121], [-1.213, 5.718, 16.704], [-0.772, 2.946, 17.118], [0.799, 4.799, 17.65], [-0.022, 0.656, 17.737], [2.483, 3.121, 18.278], [1.42, 6.841, 18.497], [-0.973, 6.491, 19.008], [3.048, 5.168, 19.233], [-0.289, 4.228, 19.673], [0.233, 1.452, 20.011]]}}, {"contact_face": "(100)", "contact_strains_percent": [-3.3, -6.1], "area_angstrom2": 36.3, "formula": "Ge20Ni22O36Zn36", "electron_barrier_eV": 0.5, "hole_barrier_eV": 2.0, "interface_energy_J_per_m2": 1.52, "rough_electron_barrier_at_the_opposite_face_eV": -0.23, "k_mesh": [6, 6, 1], "largest_force_eV_per_angstrom": 0.115, "relaxation_settled": true, "thickest_mixed_layer_angstrom": 0.0, "contact_atoms": 42, "contact_atoms_over_3.6_angstrom_from_the_semiconductors": 30, "structure_from_the_learned_potential": {"lattice_angstrom": [[6.478, 0.0, 0.0], [3.239, 5.61, 0.0], [4.678, 2.67, 38.572]], "species": ["Ni", "Ni", "Ni", "Ni", "Ge", "Ge", "Ge", "Ge", "Ni", "Ni", "Zn", "Zn", "O", "O", "O", "O", "Zn", "Zn", "Zn", "Zn", "O", "O", "O", "O", "Zn", "Zn", "Zn", "Zn", "Zn", "Zn", "O", "O", "O", "O", "Zn", "Zn", "Zn", "Zn", "O", "O", "O", "O", "Zn", "Zn", "Zn", "Zn", "O", "O", "O", "O", "Zn", "Zn", "Zn", "Zn", "O", "O", "O", "O", "Zn", "Zn", "Zn", "Zn", "O", "O", "O", "O", "Zn", "Zn", "Zn", "Zn", "O", "O", "O", "O", "Zn", "Zn", "Zn", "Zn", "O", "O", "O", "O", "Ni", "Ni", "Ni", "Ni", "Ge", "Ge", "Ge", "Ge", "Ni", "Ni", "Ni", "Ni", "Ge", "Ge", "Ge", "Ge", "Ni", "Ni", "Ni", "Ni", "Ge", "Ge", "Ge", "Ge", "Ni", "Ni", "Ni", "Ni", "Ge", "Ge", "Ge", "Ge"], "cartesian_positions_angstrom": [[5.419, 1.278, -14.831], [3.805, 4.074, -14.831], [6.422, 3.722, -14.83], [1.564, 0.917, -14.828], [8.246, 4.774, -13.707], [3.384, 1.968, -13.692], [6.852, 2.103, -13.1], [5.234, 4.905, -13.1], [3.281, 3.785, -12.288], [4.908, 0.967, -12.289], [6.386, 5.565, -10.857], [8.004, 2.761, -10.857], [3.212, 3.733, -10.18], [4.831, 0.929, -10.181], [6.512, 3.77, -10.044], [1.657, 0.966, -10.043], [9.802, 5.668, -10.69], [4.941, 2.862, -10.699], [1.636, 0.951, -8.07], [6.494, 3.755, -8.071], [9.71, 5.611, -7.55], [4.851, 2.807, -7.549], [1.63, 2.818, -7.492], [3.249, 0.012, -7.491], [3.226, 3.737, -8.116], [4.845, 0.933, -8.117], [-0.002, 0.001, -5.533], [1.622, 2.809, -5.496], [3.242, 0.004, -5.496], [4.856, 2.806, -5.532], [4.865, 0.942, -4.924], [6.472, 3.74, -4.921], [1.614, 0.935, -4.922], [3.246, 3.747, -4.924], [4.858, 0.935, -2.929], [6.478, 3.74, -2.929], [1.619, 0.935, -2.929], [3.239, 3.74, -2.929], [0.0, 0.0, -2.296], [1.619, 2.805, -2.296], [3.239, 0.0, -2.296], [4.858, 2.805, -2.296], [0.0, 0.0, -0.316], [1.619, 2.805, -0.316], [3.239, 0.0, -0.316], [4.858, 2.805, -0.316], [4.858, 0.935, 0.316], [6.478, 3.74, 0.316], [1.619, 0.935, 0.316], [3.239, 3.74, 0.316], [4.858, 0.935, 2.296], [6.478, 3.74, 2.296], [1.619, 0.935, 2.296], [3.239, 3.74, 2.296], [0.0, 0.0, 2.929], [1.619, 2.805, 2.929], [3.239, 0.0, 2.929], [4.858, 2.805, 2.929], [-0.0, -0.004, 4.904], [1.616, 2.8, 4.899], [3.236, -0.005, 4.899], [4.858, 2.801, 4.904], [4.854, 0.93, 5.536], [6.479, 3.738, 5.544], [1.621, 0.933, 5.544], [3.235, 3.735, 5.536], [3.225, 3.725, 7.502], [1.629, 0.933, 7.511], [6.487, 3.738, 7.511], [4.844, 0.92, 7.502], [3.239, 5.604, 8.115], [4.858, 2.799, 8.115], [1.615, 2.796, 8.182], [6.474, 5.601, 8.182], [3.24, 5.6, 10.071], [4.859, 2.796, 10.071], [1.613, 2.79, 10.166], [6.472, 5.595, 10.166], [3.25, 3.737, 10.68], [4.869, 0.932, 10.68], [1.601, 0.913, 10.764], [6.459, 3.718, 10.764], [3.542, 3.9, 12.548], [5.162, 1.095, 12.548], [6.251, 3.599, 12.646], [1.393, 0.794, 12.646], [8.102, 4.665, 13.515], [3.244, 1.86, 13.515], [4.885, 4.679, 14.203], [6.504, 1.874, 14.203], [2.966, 3.569, 15.234], [4.586, 0.765, 15.234], [1.956, 1.117, 15.315], [6.815, 3.922, 15.315], [0.043, 0.01, 16.356], [4.901, 2.815, 16.356], [1.678, 2.826, 17.018], [3.298, 0.021, 17.018], [3.593, 3.93, 18.074], [5.213, 1.125, 18.074], [6.208, 3.572, 18.122], [1.35, 0.766, 18.122], [8.12, 4.674, 19.164], [3.261, 1.869, 19.163], [6.51, 1.875, 19.848], [4.891, 4.679, 19.848], [2.984, 3.576, 20.866], [4.602, 0.773, 20.866], [6.834, 3.93, 20.954], [1.976, 1.126, 20.954], [0.048, 0.011, 22.007], [4.905, 2.815, 22.011], [1.715, 2.845, 22.652], [3.336, 0.038, 22.652]]}, "structure_relaxed_in_r2scan": {"lattice_angstrom": [[6.478, 0.0, 0.0], [3.239, 5.61, 0.0], [4.727, 2.705, 38.64]], "species": ["Ni", "Ni", "Ni", "Ni", "Ge", "Ge", "Ge", "Ge", "Ni", "Ni", "Zn", "Zn", "O", "O", "O", "O", "Zn", "Zn", "Zn", "Zn", "O", "O", "O", "O", "Zn", "Zn", "Zn", "Zn", "Zn", "Zn", "O", "O", "O", "O", "Zn", "Zn", "Zn", "Zn", "O", "O", "O", "O", "Zn", "Zn", "Zn", "Zn", "O", "O", "O", "O", "Zn", "Zn", "Zn", "Zn", "O", "O", "O", "O", "Zn", "Zn", "Zn", "Zn", "O", "O", "O", "O", "Zn", "Zn", "Zn", "Zn", "O", "O", "O", "O", "Zn", "Zn", "Zn", "Zn", "O", "O", "O", "O", "Ni", "Ni", "Ni", "Ni", "Ge", "Ge", "Ge", "Ge", "Ni", "Ni", "Ni", "Ni", "Ge", "Ge", "Ge", "Ge", "Ni", "Ni", "Ni", "Ni", "Ge", "Ge", "Ge", "Ge", "Ni", "Ni", "Ni", "Ni", "Ge", "Ge", "Ge", "Ge"], "cartesian_positions_angstrom": [[5.371, 1.245, -14.876], [3.754, 4.044, -14.876], [6.36, 3.682, -14.857], [1.503, 0.878, -14.856], [8.137, 4.708, -13.677], [3.278, 1.903, -13.664], [6.819, 2.078, -13.125], [5.2, 4.883, -13.125], [3.266, 3.775, -12.335], [4.893, 0.956, -12.335], [6.437, 5.594, -10.864], [8.056, 2.791, -10.864], [3.262, 3.762, -10.162], [4.881, 0.958, -10.162], [6.543, 3.786, -10.059], [1.687, 0.983, -10.058], [9.831, 5.685, -10.744], [4.971, 2.879, -10.753], [1.648, 0.957, -8.095], [6.505, 3.761, -8.097], [9.725, 5.62, -7.53], [4.866, 2.815, -7.529], [1.645, 2.826, -7.484], [3.265, 0.02, -7.484], [3.244, 3.748, -8.147], [4.862, 0.944, -8.147], [0.004, 0.006, -5.543], [1.63, 2.814, -5.511], [3.249, 0.009, -5.511], [4.862, 2.81, -5.542], [4.871, 0.945, -4.904], [6.479, 3.744, -4.904], [1.621, 0.939, -4.905], [3.251, 3.75, -4.904], [4.858, 0.935, -2.929], [6.478, 3.74, -2.929], [1.619, 0.935, -2.929], [3.239, 3.74, -2.929], [0.0, 0.0, -2.296], [1.619, 2.805, -2.296], [3.239, 0.0, -2.296], [4.858, 2.805, -2.296], [0.0, 0.0, -0.316], [1.619, 2.805, -0.316], [3.239, 0.0, -0.316], [4.858, 2.805, -0.316], [4.858, 0.935, 0.316], [6.478, 3.74, 0.316], [1.619, 0.935, 0.316], [3.239, 3.74, 0.316], [4.858, 0.935, 2.296], [6.478, 3.74, 2.296], [1.619, 0.935, 2.296], [3.239, 3.74, 2.296], [0.0, 0.0, 2.929], [1.619, 2.805, 2.929], [3.239, 0.0, 2.929], [4.858, 2.805, 2.929], [0.002, -0.002, 4.914], [1.62, 2.802, 4.909], [3.239, -0.003, 4.909], [4.86, 2.803, 4.914], [4.857, 0.931, 5.525], [6.481, 3.738, 5.528], [1.623, 0.934, 5.528], [3.237, 3.736, 5.525], [3.228, 3.727, 7.511], [1.628, 0.934, 7.514], [6.486, 3.738, 7.514], [4.848, 0.922, 7.511], [3.242, 5.605, 8.099], [4.861, 2.8, 8.099], [1.616, 2.797, 8.15], [6.474, 5.601, 8.15], [3.245, 5.604, 10.077], [4.865, 2.799, 10.077], [1.612, 2.79, 10.156], [6.47, 5.595, 10.156], [3.246, 3.734, 10.636], [4.865, 0.929, 10.636], [1.609, 0.919, 10.726], [6.467, 3.724, 10.726], [3.544, 3.904, 12.519], [5.163, 1.099, 12.519], [6.246, 3.594, 12.638], [1.388, 0.79, 12.638], [8.105, 4.667, 13.487], [3.247, 1.862, 13.487], [4.882, 4.676, 14.187], [6.501, 1.872, 14.187], [2.954, 3.562, 15.24], [4.573, 0.758, 15.24], [1.969, 1.125, 15.327], [6.827, 3.93, 15.327], [0.053, 0.018, 16.339], [4.911, 2.822, 16.339], [1.671, 2.822, 17.022], [3.29, 0.017, 17.022], [3.588, 3.929, 18.099], [5.208, 1.123, 18.099], [6.194, 3.563, 18.153], [1.336, 0.758, 18.153], [8.108, 4.668, 19.178], [3.25, 1.863, 19.176], [6.504, 1.872, 19.887], [4.885, 4.676, 19.887], [2.972, 3.569, 20.886], [4.589, 0.768, 20.886], [6.837, 3.934, 20.982], [1.979, 1.129, 20.982], [0.045, 0.012, 22.047], [4.904, 2.817, 22.051], [1.721, 2.85, 22.706], [3.341, 0.044, 22.706]]}}], "notes_on_the_results": {"notes": ["at electron barriers under 0.37 eV the Fermi level is inside r²SCAN's own conduction band, whose electrons may hold the barrier up", "the search could add or remove atoms at the chemical potentials given, as if from a reservoir, and the interface energy includes what that gained; had the two crystals been their only source, with pure elements left over, the same cells would give 1.52 J/m², or less if those elements reacted in turn"]}, "run_times": ["structure search with the learned potential PET-MAD, 4 runs (104 to 120 atoms): 346 to 611 s each on 16 vCPUs (AMD EPYC, Intel Xeon).", "r²SCAN relaxation in our DFT code, 4 runs (104 to 120 atoms): 74 to 153 s each on 16 vCPUs (AMD EPYC).", "r²SCAN single point in our DFT code (120 atoms): 917 s on 16 vCPUs (AMD EPYC).", "r²SCAN single point in our DFT code, 3 runs (104 to 114 atoms): 150 to 371 s each on 16 vCPUs (AMD EPYC, Intel Xeon)."]}